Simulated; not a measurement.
{"step": "SiH2(CH3)2* → SiH(CH3)2* + H*", "face": "W(110)", "about": "Part of a network of reactions for the thermal atomic layer deposition of W on itself. The slab was cut from the crystal at rev-vdW-DF2's lattice (a = 3.172 Å), and is 6.7 Å thick, with its lowest 50% of atoms held. In rev-vdW-DF2's tests of this slab with Cl, CO and an adatom, a finer k-mesh than the energies' moved an energy of adsorption by up to 0.04 eV (2.1%), a wider cell (where the site was the same) by 0.010 eV (0.5%), and more held layers by 0.02 eV (0.8%), where the percentages are of those energies' mean size.", "method": "Plane-wave PAW DFT in our DFT code. rev-vdW-DF2 made the structures and vibrations, from starts that learned potentials proposed, and r²SCAN+rVV10, optB88-vdW and RPBE are single points on those structures. optB88-vdW is close kin to rev-vdW-DF2, so their agreement shows little, and RPBE has no dispersion, so it binds large fragments too weakly. A star marks what is adsorbed. Each fragment is alone in its cell on a clean face, where a film that grows is crowded and rough. Energies are electronic, with no zero-point energy unless they say so. The slab is W64, with its lowest 32 atoms held, in a cell of 1.14 nm² by 25 Å, with a dipole correction. Its k-mesh is 3×3 for structures and 3×3 for energies, which are extrapolated from a Gaussian smearing of 0.2 eV. Each energy had a search for lower electronic states. rev-vdW-DF2's also tested for a magnet, and the other methods have spin only where it found one. Wavenumbers are with the slab held still, so by the reduced mass the stretch of a bond to one of its atoms is too low, by up to about half where that atom is much the lighter. Reactants and products are each at their lowest found, and apart, from runs that aren't among those timed here. For a metal complex that any cycle doses, a whole silane, H2, O2, O3 and N2O, that is only among the forms in which it lands from the gas. Free molecules and solids were relaxed in rev-vdW-DF2 too, in cells and meshes of their own, and each method has one cutoff for them and the slab. Atoms count as bonded within 1.22 times the sum of their covalent radii plus 0.1 Å, and hollows of different stacking aren't told apart.", "search": "The learned potential PET-MAD began 18 scans and 40 guesses with the bonds half made, and refined the lowest, which it also tried at 24 other places. Another learned potential climbed from 32 copies of the lowest tops. DFT tried 4 of the lowest paths, and a lower one may exist. Moves between sites and conformers are taken to be faster than the step. One calculator jumped between all these structures, which is the likely cause of any warning on its trajectory's energy.", "known_errors": ["Against 15 barriers of small molecules on Ru, Rh, Ir and NiAl, derived from measurements (three are those of functionals that match molecular beams, one of them RPBE), the mean absolute error was 0.41 eV (46% of the mean size) in rev-vdW-DF2, 0.50 (55%) in r²SCAN+rVV10, 0.35 (39%) in optB88-vdW and 0.16 (18%) in RPBE. On average rev-vdW-DF2 put the 7 from the gas 0.56 eV (77%) too low, the 5 splittings on the surface 0.29 eV (31%) too low and the 3 recombinations 0.28 eV (22%) too high. In rev-vdW-DF2, 29 differences between them of over 0.2 eV (0.87 on average) were 58% off, and 86% had the right sign. So rev-vdW-DF2 missed our pass mark (0.2 eV and 25%, with differences under 50% off and 85% right in sign). RPBE met it. Trends between faces are barely tested. No measured case had a halogen, a precursor or a large ligand, or was on Mo or a silicide.", "A random 162 steps were searched again on PET-MAD alone, about three times as hard and from another seed. In rev-vdW-DF2 its top was over 0.1 eV lower (about 14% of a typical barrier) in 24, and that much higher in 11. Only 10 of the lower ones were converged saddles that lead to the products, and those were at most 0.5 eV lower.", "As a test of the program alone, VASP made r²SCAN+rVV10 single points on the same structures for 1099 steps of smaller fragments without spin. Its barriers differed from our DFT code's by a mean 0.004 eV (0.6% of their mean size), and by at most 0.03."], "outcome": "The top is a saddle that was converged on DFT's forces, with a negative curvature along its mode. DFT relaxations from its two sides gave the structures before and after it. Those could stop at 0.05 eV/Å, so either may be a shelf and no true minimum.", "top_above_the_reactants_eV": {"rev-vdW-DF2": 0.04, "r²SCAN+rVV10": 0.04, "optB88-vdW": 0.06, "RPBE": 0.06, "range": "0.02 eV, of values near zero (0.02 eV without RPBE)"}, "top_above_the_free_molecule_eV": {"rev-vdW-DF2": -2.27, "r²SCAN+rVV10": -2.69, "optB88-vdW": -2.09, "RPBE": -1.33, "range": "1.36 eV, 65% of their mean size (0.60 eV without RPBE)", "signs": "agree"}, "reaction_energy_eV": {"rev-vdW-DF2": -0.24, "r²SCAN+rVV10": -0.28, "optB88-vdW": -0.23, "RPBE": -0.25, "range": "0.05 eV, 20% of their mean size (0.05 eV without RPBE)", "signs": "agree"}, "rates": {"about": "By transition-state theory, at kT/h over the highest in free energy of the top and the two sides, with no tunnelling, diffusion or count of equivalent paths. Where two fragments meet, a constant is per site, and is to be multiplied by both coverages. The adsorbate's atoms vibrate harmonically on a rigid slab, with imaginary modes and those under 50 cm⁻¹ raised to that, which understates the entropy of what is loosely bound.", "°C": [200, 300, 400], "forward": {"rev-vdW-DF2_zero_point_change_to_the_top_eV": -0.04, "rev-vdW-DF2_prefactor_over_the_top_at_300_°C_per_s": "5.1e+12", "log10_rate_constant_per_s": {"rev-vdW-DF2": [12.7, 12.7, 12.7], "r²SCAN+rVV10": [12.7, 12.7, 12.7], "optB88-vdW": [12.5, 12.6, 12.6], "RPBE": [12.5, 12.6, 12.6], "range": [0.2, 0.1, 0.1], "range_without_RPBE": [0.2, 0.1, 0.1]}}, "backward": {"rev-vdW-DF2_zero_point_change_to_the_top_eV": -0.03, "rev-vdW-DF2_prefactor_over_the_top_at_300_°C_per_s": "8.5e+12", "log10_rate_constant_per_s": {"rev-vdW-DF2": [10.2, 10.7, 11.1], "r²SCAN+rVV10": [9.7, 10.3, 10.8], "optB88-vdW": [10.1, 10.7, 11.1], "RPBE": [9.9, 10.5, 10.9], "range": [0.5, 0.4, 0.3], "range_without_RPBE": [0.5, 0.4, 0.3]}}, "from_the_gas": {"about": "Of an ideal gas that is trapped at every collision, and then either leaves or takes this step, on 15 sites a nm².", "collisions_per_site_and_s_at_10_Pa": [10000.0, 9500.0, 8700.0], "log10_chance_per_collision": {"rev-vdW-DF2": [0.0, 0.0, 0.0], "r²SCAN+rVV10": [0.0, 0.0, 0.0], "optB88-vdW": [0.0, 0.0, 0.0], "RPBE": [0.0, 0.0, 0.0], "range": [0.0, 0.0, 0.0], "range_without_RPBE": [0.0, 0.0, 0.0]}}}, "in_rev-vdW-DF2": {"apart": {"SiH2(CH3)2*": "Si to 3 W; H to 1 W (×2)", "SiH(CH3)2*": "Si to 3 W; H to 1 W", "H*": "H to 3 W"}, "along_the_path": {"before": {"eV_against_the_top_on_the_structures_mesh": -0.05, "parting_Si5–H6_Å": 1.75, "bonded": "Si to 3 W; H to 1 W (×2)"}, "top": {"eV_against_the_top_on_the_structures_mesh": 0.0, "parting_Si5–H6_Å": 2.01, "bonded": "Si to 3 W; H to 1 W (×2)"}, "after": {"eV_against_the_top_on_the_structures_mesh": -0.28, "parting_Si5–H6_Å": 3.28, "bonded": "Si to 3 W; H to 3 W; H to 1 W"}}, "at_the_top": {"bonds_to_the_slab_Å": {"Si5–W(s)": [2.56, 2.63, 2.85], "H6–W(s)": [1.8], "H7–W(s)": [1.84]}, "own_bonds_Å": {"C1–Si5": 1.92, "Si5–H7": 1.71, "Si5–C8": 1.89}, "bader_charge_e": -0.56, "bader_charges_e": {"C1": -0.72, "Si5": 1.71, "C8": -0.69}, "work_function_eV": {"clean": 5.02, "with_it": 4.47}, "d_band_centre_of_the_bonded_atoms_when_clean_eV": 0.0, "largest_move_of_a_slab_atom_Å": 0.07, "wavenumbers_cm-1": "446i 71 119 137 148 174 201 229 250 292 504 575 607 662 710 715 751 810 1140 1224 1272 1305 1391 1396 1401 1558 1683 2620 2929 2944 3010 3017 3019", "structure_Å": "C1 0.00 0.00 2.79; H2 -0.60 -0.70 3.39; H3 0.39 0.81 3.43; H4 -0.75 0.52 2.14; Si5 1.50 -0.95 2.07; H6 2.31 0.84 1.68; H7 0.75 -2.48 1.89; C8 2.54 -1.44 3.57; H9 3.05 -0.55 3.98; H10 3.31 -2.17 3.27; H11 1.91 -1.88 4.35; W(s) -0.18 0.14 0.04; W(s) 0.80 -2.49 0.05; W(s) 2.66 0.14 0.06"}}, "doubts": ["Some of these results are doubtful; see the notes after them."], "notes_on_the_results": {"doubts": ["On PET-MAD the molecule broke as it landed in 34 of 112 tries, so it probably also has a faster way to split than this one."]}, "run_times": ["a search for a fragment's poses with the learned potential PET-MAD (75 atoms): 676 s on 16 vCPUs (AMD EPYC).", "a search for a step's saddles with the learned potential PET-MAD (75 atoms): 348 s on 16 vCPUs (AMD EPYC).", "rev-vdW-DF2 search for a saddle and its ends in our DFT code, with the learned potential PET-MAD choosing the steps, 2 runs (75 atoms): 533 to 1,258 s each on 16 vCPUs (AMD EPYC).", "rev-vdW-DF2 relaxation of a slab in our DFT code (64 atoms): 78 s on 16 vCPUs (Intel Xeon).", "rev-vdW-DF2 single point on a slab in our DFT code, with a search for lower electronic states, 3 runs (64 to 75 atoms): 122 to 381 s each on 16 vCPUs (AMD EPYC, Intel Xeon).", "r²SCAN+rVV10 single point on a slab in our DFT code, with a search for lower electronic states, 2 runs (64 to 75 atoms): 151 to 642 s each on 16 vCPUs (AMD EPYC, Intel Xeon).", "optB88-vdW single point on a slab in our DFT code, with a search for lower electronic states, 2 runs (64 to 75 atoms): 45 to 65 s each on 16 vCPUs (AMD EPYC).", "RPBE single point on a slab in our DFT code, with a search for lower electronic states, 2 runs (64 to 75 atoms): 29 to 66 s each on 16 vCPUs (AMD EPYC, Intel Xeon).", "searches for saddles and their ends with a learned potential, and not DFT (75 atoms): 24 s on one shared H100.", "rev-vdW-DF2 force constants of an adsorbate by finite differences in our DFT code, 2 runs (75 atoms): 1,423 to 1,587 s each on 16 vCPUs (AMD EPYC, Intel Xeon)."]}